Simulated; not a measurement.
{"formula": "Mg2P2Se6", "space_group": "C2/m", "property": "lattice thermal conductivity", "of": {"temperature_K": 600}, "method": {"name": "the phonons' Boltzmann equation with three-phonon, four-phonon and isotope scattering, and wave-like tunnelling between branches, on forces from r²SCAN+rVV10", "program": "The DFT code, phono3py 4.13 and FourPhonon 1.3, with our own scripts for the force constants", "known_error": "In our test of r²SCAN+rVV10 near 300 K on 14 crystals of layers or chains, and none of molecules, it was typically a factor of 1.4 from the measured value, and mostly too high."}, "notes": ["The crystal is taken as perfectly ordered, and any mixing of its elements on one kind of site, as in a solid solution, would usually lower the conductivity, and greatly if their masses differ widely.", "The conductivity is a mean over directions, for the perfect lattice as it is at 0 K, whether or not that survives to this temperature.", "The force constants were fitted to the forces in 142 randomly displaced supercells, with Born charges found by perturbation theory with r²SCAN.", "Across weak bonds the value is the least sure: in three layered crystals, other random supercells moved it by 11 to 24%, and the ratio of the best direction to the worst by up to 37%.", "The strongest bonds set the cubic forces' share, which says little of a loosely held atom.", "The carriers' medians are weighted by the heat that each mode carries, and that of the free path needn't be the product of the other two. These medians follow whichever modes still carry the heat, so more scattering can raise them.", "The carriers' speed along a direction is only its part that way, and the figures that name no direction are of the mean.", "Branches are counted from the lowest at each wavevector.", "The phonons' mesh has 990 wavevectors, and a listed mode's share of the heat is that of all its equivalent wavevectors together. The modes nearest Γ also stand for the longer waves that the mesh misses, so their shares, and those of the lowest frequencies, depend on the mesh. The four-phonon rates are sampled at random, so the lifetime and share of a mode that is scattered mostly that way can be far off.", "Tunnelling between branches is in the conductivity, and is left out of the shares of the heat and of the medians.", "An element's sites are numbered in the order in which the structure lists them.", "Wavevectors q are in the reciprocal axes of the conventional cell.", "The remaining notes are on the crystal's structure and ground state.", "The gap in r²SCAN+rVV10 is typically 20 to 30% too narrow, by our tests."], "caution": "Some of these results are doubtful; see the notes after them.", "structure": {"cell": {"a": 6.389, "b": 11.071, "c": 7.127, "beta": 106.97}, "sites": [["Mg", "4g", 0, 0.1671, 0], ["P", "4i", 0.447, 0, 0.8371], ["Se", "4i", 0.2512, 0, 0.2505], ["Se", "8j", 0.2468, 0.335, 0.2519]], "relaxed_in": "r²SCAN+rVV10", "starting_structure": "a calculated one from the Alexandria database"}, "values": {"conductivity_W_per_m_K": 2.5, "conductivity_by_axis_W_per_m_K": {"a": 3.5, "b": 3.2, "c": 0.99}, "principal_conductivities_W_per_m_K": [0.76, 3.2, 3.5], "isotopically_pure_conductivity_W_per_m_K": 2.5, "conductivity_in_100_nm_grains_W_per_m_K": 1.8, "conductivity_by_axis_within_one_100_nm_grain_W_per_m_K": {"a": 2.5, "b": 2.4, "c": 0.66}, "frequency_below_which_heat_is_carried_in_100_nm_grains_cm-1": {"50%": 48, "90%": 95}, "percent_of_heat_by_the_lowest_three_branches_in_100_nm_grains": 71, "lattice_thermal_diffusivity_mm2_per_s": 1.5, "isochoric_heat_capacity_MJ_per_m3_K": 1.67, "heat_carriers": {"median_free_path_nm": 28, "median_speed_km_per_s": 2.4, "median_lifetime_ps": 9.8, "percent_of_heat_capacity_that_carries_half_the_heat": 1.1}, "heat_carriers_along_the_best_direction": {"median_speed_km_per_s": 2.2, "median_lifetime_ps": 9.1, "percent_of_heat_capacity_that_carries_half_the_heat": 0.68}, "heat_carriers_along_the_worst_direction": {"median_speed_km_per_s": 1.6, "median_lifetime_ps": 26, "percent_of_heat_capacity_that_carries_half_the_heat": 0.1}, "frequency_below_which_heat_is_carried_cm-1": {"50%": 41, "90%": 79}, "percent_of_heat_by_frequency_cm-1": {"0 to 20": 12, "20 to 40": 37, "40 to 60": 27, "60 to 80": 14, "80 to 100": 3, "100 to 120": 3, "over 120": 3}, "percent_of_heat_by_branch": {"1": 23, "2": 27, "3": 26, "4": 15, "5": 0, "6": 1, "7 to 30": 8}, "modes_that_carry_the_most_heat": [{"branch": 3, "at": "q = (1/11, 0, 0)", "equivalent_wavevectors": 2, "frequency_cm-1": 23, "speed_km_per_s": 4.7, "lifetime_ps": 47, "percent_of_heat": 2.5}, {"branch": 3, "at": "q = (0, 1/5, 1/9)", "equivalent_wavevectors": 4, "frequency_cm-1": 30, "speed_km_per_s": 4.4, "lifetime_ps": 22, "percent_of_heat": 2.1}, {"branch": 3, "at": "q = (1/11, 0, −1/9)", "equivalent_wavevectors": 2, "frequency_cm-1": 23, "speed_km_per_s": 4.5, "lifetime_ps": 35, "percent_of_heat": 1.9}, {"branch": 3, "at": "q = (0, 1/5, 0)", "equivalent_wavevectors": 2, "frequency_cm-1": 29, "speed_km_per_s": 4.6, "lifetime_ps": 23, "percent_of_heat": 1.6}, {"branch": 3, "at": "q = (1/11, 1/5, −1/9)", "equivalent_wavevectors": 4, "frequency_cm-1": 37, "speed_km_per_s": 4.5, "lifetime_ps": 15, "percent_of_heat": 1.4}, {"branch": 3, "at": "q = (1/11, 1/5, 0)", "equivalent_wavevectors": 4, "frequency_cm-1": 36, "speed_km_per_s": 4.5, "lifetime_ps": 14, "percent_of_heat": 1.4}, {"branch": 3, "at": "q = (1/11, 0, 1/9)", "equivalent_wavevectors": 2, "frequency_cm-1": 26, "speed_km_per_s": 4.1, "lifetime_ps": 40, "percent_of_heat": 1.4}, {"branch": 1, "at": "q = (0, 1/5, 1/9)", "equivalent_wavevectors": 4, "frequency_cm-1": 16, "speed_km_per_s": 2.2, "lifetime_ps": 48, "percent_of_heat": 1.1}], "heat_capacity_weighted_anharmonic_linewidth_percent_of_frequency": 4.2, "that_linewidth_without_four_phonon_scattering_percent": 2.6, "cubic_forces_at_classical_thermal_displacements_percent_of_harmonic": 23, "four_phonon_percent_of_heat_carrying_phonons_scattering": 15, "tunnelling_percent_of_conductivity": 6}, "ground_state": {"method": "r²SCAN+rVV10", "program": "dft", "energy_above_hull_meV_per_atom": 0, "magnetic_order": "none"}, "notes_on_the_results": {"notes": ["The direction of the lowest principal value lies along the normal to a and b.", "The conductivity would be 21% higher without four-phonon scattering, and 1% lower in the relaxation-time approximation.", "Our own correction for the longest sound waves, which phono3py's mesh samples poorly, gives 9% of the conductivity.", "The grains' walls are taken to scatter every phonon. The conductivity in grains includes 0.16 W/(m K) of tunnelling, which was calculated again with the walls' scattering added to the modes' widths. The values by axis within one grain include tunnelling.", "Tunnelling isn't calculated again for the mean values without four-phonon scattering and with one isotope of each element, but is held at 0.16 W/(m K).", "By the fitted force constants, the lowest optical mode at Γ is 51 cm⁻¹, with 86% of its kinetic energy on Se (60% on Se2 and 27% on Se1) and 14% on Mg; and the lowest mode of the waves that double the cell, at q = (0, 0, 1/2), is 22 cm⁻¹, moving the atoms mostly along a, with 81% of its kinetic energy on Se (55% on Se2 and 26% on Se1) and 11% on P. Under 40 cm⁻¹ the fit can be off by tens of cm⁻¹, and can hide a weak instability. A mode can be low because its atoms are heavy, so these shares needn't show which atom is held most loosely.", "At 600 K its phonons are strongly damped. Heat then also shifts their frequencies, which is left out, and can change the value by a third or more.", "A separate calculation of its harmonic spectrum, by frozen waves, found no imaginary mode at its own wavevectors."]}, "run_times": {"this_property": ["Drawing of randomly displaced supercells: 1 s on 4 vCPUs (Intel Xeon).", "r²SCAN+rVV10 single point, 140 runs: from 6 s (40 atoms, 2×2×2 k-mesh) to 45 s (50 atoms, 2×2×2 k-mesh) on 16 vCPUs, summing to 33 min.", "r²SCAN+rVV10 single point, 6 runs (30 atoms, 2×2×2 k-mesh): 19 to 27 s each on 4 vCPUs (AMD EPYC), summing to 2.3 min.", "r²SCAN DFPT permittivity and Born charges with their ground state (10 atoms, 80 k-points, 7×7×7 k-mesh for the density and further k-points of its own for the field's response): 71 s on 16 vCPUs (AMD EPYC).", "phono3py and FourPhonon, phonon Boltzmann transport with three-phonon scattering and randomly sampled four-phonon processes, after a fit of force constants to given forces (10 atoms, 990 three-phonon q-points): 4.7 min on 16 vCPUs (Intel Xeon).", "Together these used 10 vCPU-hours."]}}